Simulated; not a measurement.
{"formula": "C13H16N2O6S", "space_group": "P1", "property": "relaxed structure and formation energy", "method": {"name": "r²SCAN+rVV10", "program": "dft", "known_error": "On molecular and organic crystals with hydrogen in our tests, none with a Hubbard U, it put 14 formation energies 0.1 eV per atom below their measured enthalpies, and made volumes 5% too small, on average. Its competing phases and elements may have used any of our builds. Put on one zero, their energies agreed within 0.13 meV per atom in nine of ten, but about one magnetic run in fifty ended in another state."}, "notes": ["The hull is built from a list of measured and predicted phases of these elements, in the same method. Most of those were relaxed by a learned potential and then loosely by DFT, which in a few left the potential's cell as it was.", "The formation energy leaves out zero-point energy, which matters with so much hydrogen.", "The cohesive energy is relative to free atoms, and not to free molecules.", "An organic compound can lie far above the hull and still keep, since its bonds change only over high barriers.", "The groups are judged by their atoms' distances, and leave out bonds to metals.", "A label such as C1 counts that element's sites, in the structure's order.", "The formation energy is relative to graphite, H₂ molecules, O₂ molecules, N₂ molecules and orthorhombic S₈.", "Our list of phases has no other structure of this formula, so none was compared.", "In a crystal of molecules, the gap in r²SCAN+rVV10 was typically 35 to 45% narrower than by G₀W₀ in our tests."], "caution": "Some of these results are doubtful; see the notes after them.", "values": {"formation_energy_eV_per_atom": -0.274, "energy_above_hull_meV_per_atom": 300, "cohesive_energy_eV_per_atom": 4.68, "band_gap_eV": 2.45, "gap_is_direct": false, "least_direct_gap_eV": 2.46, "density_g_per_cm3": 1.59, "volume_Å3_per_atom": 9.01, "magnetic_order": "none", "covalent_groups_of_non_metals_per_formula_unit": {"C13H16N2O6S": 1}, "dimensions_of_bonding": 0, "is_polar": true, "nearest_neighbours_Å": {"H–O": 1.01, "C–H": 1.08, "O–N": 1.22, "C–O": 1.23, "C–C": 1.39, "O–S": 1.44, "C–N": 1.46}, "neighbours": {"C1 and C26": "2 C at 1.39 to 1.40 Å (118° apart) and 1 S at 1.79 Å", "C2 and C25": "2 C at 1.39 to 1.40 Å and 1 N at 1.46 Å", "C3 and C21": "2 O at 1.23 to 1.31 Å (123° apart) and 1 C at 1.50 Å", "C4, C5, C8, C9, C17, C19, C23 and C24": "1 H at 1.08 Å and 2 C at 1.39 Å (C–C–C 119 to 121°)", "C6, C12, C15 and C22": "2 H at 1.09 Å (108 to 109° apart), 1 N at 1.47 to 1.48 Å and 1 C at 1.53 to 1.54 Å (N–C–C 102 to 104°)", "C7 and C18": "1 H at 1.10 Å and 3 C at 1.50 to 1.56 Å", "C10 and C16": "4 C at 1.52 to 1.56 Å", "C11, C13, C14 and C20": "3 H at 1.09 Å and 1 C at 1.52 to 1.53 Å", "H1, H2, H4, H5, H6, H7, H8, H9, H10, H11, H12, H13, H14, H15, H16, H17, H18, H19, H20, H21, H22, H23, H24, H25, H27, H28, H29, H30, H31 and H32": "1 C at 1.08 to 1.10 Å", "H3 and H26": "1 O at 1.01 to 1.02 Å, facing 1 O at 1.54 to 1.67 Å (O–H···O 175 to 176°)", "O1 and O7": "1 H at 1.01 to 1.02 Å and 1 C at 1.31 Å", "O2, O5, O6 and O10": "1 S at 1.44 Å", "O3, O4, O8 and O9": "1 N at 1.22 to 1.23 Å", "O11 and O12": "1 C at 1.23 Å", "N1 and N4": "2 O at 1.22 to 1.23 Å (124° apart) and 1 C at 1.46 Å", "N2 and N3": "2 C at 1.47 to 1.48 Å and 1 S at 1.60 to 1.62 Å", "S1 and S2": "2 O at 1.44 Å (119 to 120° apart), 1 N at 1.60 to 1.62 Å and 1 C at 1.79 Å"}, "lowest_mixture_of_other_formulas": [{"formula": "C", "share_of_atoms": 0.325}, {"formula": "(NH4)2CO3·H2O", "space_group": "Pnma", "share_of_atoms": 0.298, "formation_energy_eV_per_atom": -0.855, "structure_is_from": "OQMD"}, {"formula": "H2O", "space_group": "R-3", "share_of_atoms": 0.263, "formation_energy_eV_per_atom": -1.067, "structure_is_from": "the Materials Project"}, {"formula": "(NH4)2S5", "space_group": "P2_1/c", "share_of_atoms": 0.066, "formation_energy_eV_per_atom": -0.3, "structure_is_from": "the Materials Project"}, {"formula": "(NH4)2S", "space_group": "Fm-3m", "share_of_atoms": 0.048, "formation_energy_eV_per_atom": -0.377, "structure_is_from": "OQMD"}], "energy_above_that_mixture_meV_per_atom": 300}, "structure": {"cell": {"a": 7.259, "b": 10, "c": 10.28, "alpha": 74.97, "beta": 73.2, "gamma": 79.38}, "sites": [["C", "1a", 0, 0, 0], ["C", "1a", 0.0041, 0.1153, 0.0525], ["C", "1a", 0.0048, 0.4269, 0.3136], ["C", "1a", 0.0939, 0.2635, 0.701], ["C", "1a", 0.1154, 0.4999, 0.7889], ["C", "1a", 0.0469, 0.6509, 0.1366], ["C", "1a", 0.0799, 0.5657, 0.2769], ["C", "1a", 0.2591, 0.276, 0.7365], ["C", "1a", 0.2705, 0.3947, 0.7785], ["C", "1a", 0.2965, 0.5702, 0.2662], ["C", "1a", 0.3439, 0.543, 0.4062], ["C", "1a", 0.3165, 0.7225, 0.1897], ["C", "1a", 0.3755, 0.9736, 0.486], ["C", "1a", 0.4292, 0.4723, 0.1775], ["C", "1a", 0.5572, 0.7578, 0.5989], ["C", "1a", 0.5758, 0.8989, 0.4945], ["C", "1a", 0.6739, 0.0927, -0.0179], ["C", "1a", 0.6857, 0.9718, 0.561], ["C", "1a", 0.6849, 0.2093, 0.0273], ["C", "1a", 0.6969, 0.8812, 0.3499], ["C", "1a", 0.7789, 0.0957, 0.4664], ["C", "1a", 0.8335, 0.8561, 0.6134], ["C", "1a", 0.8313, 0.9902, 0.966], ["C", "1a", 0.8509, 0.2211, 0.0627], ["C", "1a", 0.9432, 0.3712, 0.7061], ["C", "1a", 0.9488, 0.4899, 0.7526], ["H", "1a", -0.0079, 0.6184, 0.3602], ["H", "1a", 0.0809, 0.1735, 0.6658], ["H", "1a", 0.0415, 0.2353, 0.4023], ["H", "1a", 0.1214, 0.5895, 0.8277], ["H", "1a", 0.0691, 0.5849, 0.0626], ["H", "1a", 0.2495, 0.6121, 0.4715], ["H", "1a", 0.2597, 0.7913, 0.2629], ["H", "1a", 0.329, 0.4354, 0.4624], ["H", "1a", 0.286, 0.9848, 0.5891], ["H", "1a", 0.3792, 0.1938, 0.7306], ["H", "1a", 0.3018, 0.914, 0.4453], ["H", "1a", 0.3985, 0.4061, 0.8063], ["H", "1a", 0.3942, 0.4883, 0.0778], ["H", "1a", 0.3847, 0.0763, 0.4161], ["H", "1a", 0.4174, 0.364, 0.2322], ["H", "1a", 0.427, 0.7644, 0.6839], ["H", "1a", 0.4942, 0.5594, 0.3907], ["H", "1a", 0.4655, 0.7402, 0.1339], ["H", "1a", 0.545, 0.081, 0.9555], ["H", "1a", 0.5525, 0.6748, 0.5497], ["H", "1a", 0.5792, 0.4924, 0.1556], ["H", "1a", 0.5643, 0.2907, 0.0355], ["H", "1a", 0.581, 0.0071, 0.6498], ["H", "1a", 0.6309, 0.8145, 0.3115], ["H", "1a", 0.7028, 0.9818, 0.2759], ["H", "1a", 0.734, 0.2803, 0.3632], ["H", "1a", 0.8734, 0.873, 0.7017], ["H", "1a", 0.8253, 0.9027, 0.9242], ["H", "1a", 0.8456, 0.8347, 0.35], ["H", "1a", 0.8631, 0.3097, 0.1006], ["H", "1a", 0.9659, 0.8458, 0.5305], ["H", "1a", 0.9013, 0.7072, 0.1462], ["O", "1a", 0.0971, 0.3256, 0.3886], ["O", "1a", 0.1497, 0.817, 0.8547], ["O", "1a", 0.2057, 0.2463, 0.0911], ["O", "1a", 0.2441, 0.0222, 0.1662], ["O", "1a", 0.3777, 0.9315, 0.9169], ["O", "1a", 0.5739, 0.5435, 0.8344], ["O", "1a", 0.6592, 0.2002, 0.4199], ["O", "1a", 0.7316, 0.2395, 0.6824], ["O", "1a", 0.7195, 0.4575, 0.5768], ["O", "1a", 0.7851, 0.6771, 0.8925], ["O", "1a", 0.8623, 0.413, 0.2785], ["O", "1a", 0.9557, 0.0972, 0.4356], ["N", "1a", 0.1646, 0.1288, 0.1057], ["N", "1a", 0.1968, 0.7462, 0.0907], ["N", "1a", 0.7324, 0.7313, 0.6527], ["N", "1a", 0.7845, 0.3556, 0.653], ["S", "1a", 0.1996, 0.8706, 0.9556], ["S", "1a", 0.7428, 0.6154, 0.7942]], "relaxed_in": "r²SCAN+rVV10", "before_relaxation": {"source": "a measured one from the Crystallography Open Database", "space_group": "P1", "cell": {"a": 7.572, "b": 9.802, "c": 10.66, "alpha": 75.74, "beta": 72.74, "gamma": 80.78}, "sites": [["C", "1a", 0, 0, 0], ["C", "1a", 0.0005, 0.1209, 0.0464], ["C", "1a", 0.0349, 0.4265, 0.2968], ["C", "1a", 0.0683, 0.2737, 0.687], ["C", "1a", 0.0854, 0.5182, 0.7729], ["C", "1a", 0.0863, 0.6415, 0.1105], ["C", "1a", 0.1033, 0.5719, 0.2525], ["C", "1a", 0.2301, 0.2987, 0.7103], ["C", "1a", 0.2382, 0.4208, 0.7496], ["C", "1a", 0.3043, 0.5917, 0.2479], ["C", "1a", 0.3244, 0.5801, 0.3906], ["C", "1a", 0.3276, 0.7416, 0.1617], ["C", "1a", 0.4086, 0.9723, 0.4742], ["C", "1a", 0.4462, 0.4869, 0.1782], ["C", "1a", 0.5568, 0.7586, 0.6022], ["C", "1a", 0.591, 0.8986, 0.498], ["C", "1a", 0.6777, 0.0686, 0.0048], ["C", "1a", 0.6804, 0.9778, 0.5715], ["C", "1a", 0.685, 0.1902, 0.0457], ["C", "1a", 0.7295, 0.8715, 0.368], ["C", "1a", 0.7835, 0.1014, 0.4828], ["C", "1a", 0.806, 0.8656, 0.6381], ["C", "1a", 0.8375, 0.9752, 0.9794], ["C", "1a", 0.8486, 0.2182, 0.0649], ["C", "1a", 0.9158, 0.3761, 0.7045], ["C", "1a", 0.9186, 0.4971, 0.7502], ["H", "1a", 0.0183, 0.631, 0.3143], ["H", "1a", 0.0611, 0.1898, 0.6601], ["H", "1a", 0.0689, 0.2448, 0.4087], ["H", "1a", 0.0926, 0.5994, 0.8041], ["H", "1a", 0.1255, 0.5731, 0.0506], ["H", "1a", 0.2308, 0.6466, 0.4354], ["H", "1a", 0.2813, 0.8135, 0.2178], ["H", "1a", 0.3064, 0.4836, 0.4427], ["H", "1a", 0.3254, 0.9925, 0.5588], ["H", "1a", 0.3356, 0.2312, 0.6991], ["H", "1a", 0.351, 0.9111, 0.4407], ["H", "1a", 0.3517, 0.4384, 0.761], ["H", "1a", 0.4256, 0.4893, 0.0911], ["H", "1a", 0.4314, 0.0611, 0.4078], ["H", "1a", 0.4328, 0.3915, 0.2341], ["H", "1a", 0.4332, 0.7655, 0.6673], ["H", "1a", 0.4487, 0.6028, 0.3839], ["H", "1a", 0.4595, 0.7531, 0.1127], ["H", "1a", 0.5649, 0.0487, 0.994], ["H", "1a", 0.5647, 0.6795, 0.5576], ["H", "1a", 0.5716, 0.5123, 0.1643], ["H", "1a", 0.5775, 0.2553, 0.0609], ["H", "1a", 0.5789, 0.0134, 0.6437], ["H", "1a", 0.6802, 0.8082, 0.3311], ["H", "1a", 0.7501, 0.9613, 0.3028], ["H", "1a", 0.7539, 0.2718, 0.3727], ["H", "1a", 0.8173, 0.8884, 0.7207], ["H", "1a", 0.8344, 0.8935, 0.9474], ["H", "1a", 0.8475, 0.8275, 0.3863], ["H", "1a", 0.8548, 0.3033, 0.0904], ["H", "1a", 0.9314, 0.8539, 0.5762], ["H", "1a", 0.9575, 0.6822, 0.1119], ["O", "1a", 0.1255, 0.3302, 0.3699], ["O", "1a", 0.1609, 0.8287, 0.8456], ["O", "1a", 0.216, 0.2673, 0.041], ["O", "1a", 0.2196, 0.0568, 0.167], ["O", "1a", 0.3613, 0.9597, 0.9113], ["O", "1a", 0.5606, 0.5359, 0.8329], ["O", "1a", 0.6833, 0.2019, 0.4206], ["O", "1a", 0.687, 0.2396, 0.7142], ["O", "1a", 0.7072, 0.4436, 0.5763], ["O", "1a", 0.7554, 0.6721, 0.8989], ["O", "1a", 0.8982, 0.4077, 0.2716], ["O", "1a", 0.9485, 0.1049, 0.4712], ["N", "1a", 0.1606, 0.1485, 0.0849], ["N", "1a", 0.2148, 0.7535, 0.068], ["N", "1a", 0.7068, 0.7382, 0.6695], ["N", "1a", 0.7567, 0.3505, 0.664], ["S", "1a", 0.2016, 0.8828, 0.9458], ["S", "1a", 0.7187, 0.6142, 0.7989]]}}, "measured": ["Measured at 123 K: a = 7.572 Å, b = 9.802 Å, c = 10.660 Å, α = 75.74°, β = 72.74° and γ = 80.78° (Yoshida et al., Organic & biomolecular chemistry, 2012; COD 7152413). The relaxed volume is 6.0% smaller. In the measured cell, the relaxed fractional coordinates put the farthest atom 0.64 Å from its measured place."], "notes_on_the_results": {"notes": ["DFT reaches this structure both by itself and after a learned potential has taken the relaxation's first steps. No distortion of lower symmetry was looked for, except any that an order of spins or orbitals brings, so the crystal may be unstable against one.", "The crystal's relaxation moved far from the starting structure.", "Its volume ends 6% smaller than in the measured structure from which it began. The calculation leaves out thermal and zero-point expansion.", "The strongest bonds, judged by their lengths, form separate C₁₃H₁₆O₆N₂S groups, and the shortest contact between those is H–O at 1.54 Å. Between atoms other than H it is O–O at 2.55 Å.", "No moments survive from a start with parallel spins.", "The band gap is indirect, from the zone-boundary point k = (0, 0.5, 0) to the zone-boundary point k = (0, 0.5, 0.5). The least direct gap lies at a point near k = (0.02, 0.35, −0.32). Here k is in the reciprocal axes of the conventional cell."]}, "run_times": {"relaxation_and_ground_state": ["The learned potential PET-MAD, first guess at the structure, which DFT may not use (76 atoms): 51 s on 4 vCPUs (Intel Xeon).", "r²SCAN+rVV10 single point, 2 runs (76 atoms, 12 k-points, spin-polarised): 37 to 60 s each on 16 vCPUs (Intel Xeon).", "r²SCAN+rVV10 relaxation, 5 runs (76 atoms): from 37 s (18 k-points, 2 steps) to 2.9 min (18 k-points, 16 steps) on 16 vCPUs, summing to 8.9 min.", "r²SCAN+rVV10 single point with band energies, 2 runs (76 atoms, 18 k-points): 49 s (bands at 24 k-points) and 73 s (bands at 65 k-points) on 16 vCPUs (Intel Xeon).", "Together these used 3.4 vCPU-hours."]}}